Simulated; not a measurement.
{"property": "capture of carriers at a defect's level", "host": "α-Al₂O₃", "formula": "Al2O3", "space_group": "R-3c", "defect": "Ca on a site of Al next to Mg on a site of Al", "symbol": "Ca_Al–Mg_Al", "level": "(-1/-2)", "series": ["Capture at the levels of Ca_Al–Mg_Al in α-Al₂O₃", "Capture at the (-1/-2) level of Ca_Al in α-Al₂O₃, alone and with a neighbouring defect", "Capture at the (-1/-2) level of Mg_Al in α-Al₂O₃, alone and with a neighbouring defect"], "method": "Every value is calculated by DFT, and not measured, in our plane-wave PAW DFT code. Each is under its method's name: the screened hybrid HSE06; DD-r²SCAN, which is r²SCAN with a share of 1/ε∞ = 0.322 of unscreened exact exchange; the middle-range hybrid HISS; or plain r²SCAN, whose gap is too narrow. The cell has 190 sites, on r²SCAN's lattice, with one mean-value k-point and smooth cutoffs centred on 510 eV (HSE06 and HISS) and 540 eV (DD-r²SCAN and r²SCAN). Each charge's start came from a search of many sites, shapes and spins in r²SCAN and HSE06, on an earlier build. HSE06 relaxed those starts. To find two states that a downhill path joins, one charge's structure is then given the other charge and relaxed. Each method relaxed both states at those spins, and followed each along the line through the minima, with closed shells kept unpolarised. Lower electronic states were searched for at both minima's structures, and not at the other points. The points take a looser SCF tolerance than the default, which moved a test's energy by under 0.2 meV. Where the carrier leaves its orbital on the defect, the difference of the two curves is extended as a straight line. Levels have Kumagai and Oba's correction (Phys. Rev. B 89, 195205), and count from that method's own band edges. The ions beyond the cell are added, as a second vibration that a point charge displaces, to the relaxation energies, Huang–Rhys factors, light, barriers and cross-sections. Cross-sections follow Alkauskas, Yan and Van de Walle (Phys. Rev. B 90, 075202), on each method's anharmonic curves. All take HSE06's electron–phonon coupling with the bands within 26 meV of the edge, uncorrected for the cell's charge, and a point charge's Sommerfeld factor at HSE06's harmonic mean mass. That analysis is by our own code. There is no spin–orbit coupling, dispersion term, vibrational entropy or narrowing of the gap by vibrations.", "lab_check": {"result": "This kind missed most of the marks that were set before it was compared with measurements. Only its levels passed. The figures are HSE06's, mostly for Si, Ge and GaN, and no gate oxide or silicon nitride was checked.", "levels": "Passed in HSE06 and DD-r²SCAN, and missed in the other two. 55 of 57 were found, and missed by 0.13 eV on average (10% of the gap), and by up to 0.67. DD-r²SCAN's missed by 0.13, HISS's by 0.18 and r²SCAN's by 0.28. Differences within a host missed by 0.14 eV, which is 90% of their mean size, though those over 0.2 eV had the right sign in 93% of pairs. The only three in oxides (Ga₂O₃ and ZnO) were all about 0.4 eV too shallow (34 to 71% of their depth). HSE06's gaps of GaN and AlN are 8% too narrow, and the other hybrids' 5 to 16% too wide. Oxides' gaps may be further off.", "relaxation_energies": "Missed. 20 were too large by 0.17 eV on average (53% of the measured mean), as an offset and not a factor, and the other hybrids' were larger still. In GaN about 0.07 eV of that comes from how the measured ones are defined. Changes within a host were good to 28%, and those over 0.1 eV had the right sign in 96% of pairs. Ten phonon energies were 37% too low, largely as they leave out the ions beyond the cell.", "light": "Missed. All 16 energies were too low, by 0.45 eV on average (17%; DD-r²SCAN's missed by 12% and HISS's by 11%) and by up to 1.3 in ZnO, though changes over 0.2 eV within a host all had the right sign. Ten widths in GaN were within 11% on average, but their order was unreliable.", "cross_sections": "Missed badly. 30 of 44 got a value. The 16 that release under three times their relaxation energy were off by a median factor of 10, and by up to 10⁵. The other 14 were off by a median factor of about 6,000, and by up to 10¹⁰ or more, nearly all too low, as were all 7 at attractive centres.", "barriers": "Missed. The cross-sections' own had a value for only 11, which missed by 0.02 eV on average, or as much as their size. Of the 16 classical barriers on the curves, 8 were under 0.1 eV, and the rest were 0.12 to 2.3 eV. So a high barrier or a small cross-section here doesn't show that the real capture is slow."}, "known_error": "A random sample, of 69 levels of 25 defects, was repeated in HSE06 in a cell about twice as large, at one k-point. In gaps over 2 eV the levels moved by 0.3% of the gap on average, the relaxation energies by 1.5% of their mean and the barriers by 5% of theirs. In narrower gaps those were 1.3%, 7% and 27%, the last mostly in a few cases. Cross-sections typically moved under twofold, but at worst by over 10⁵ (in Ge). By the later, fuller set of those repeats, about one in nine distances between the minima, and one in seven Huang–Rhys factors, moved by 10% or more. Searching 26 crossings in all coordinates changed their barriers by about 20% of their mean, and lowered 5 by over 0.1 eV. In a small cell, VASP's HSE06 repeated 172 sums of the two relaxation energies to 0.3% of their mean in the wider gaps, and to 0.5% in the narrower. In one more it ended in another electronic state, and was 55% higher. A barrier that rests on an extended curve is rough. Searching 61 defects again, with three times the random moves, found a lower state at 7 of their 183 stable charges (4%).", "definitions": "Q is the mass-weighted distance along the straight line from the higher charge's minimum (x = 0) to the lower's (x = 1). A charge's relaxation energy is its energy at the other's structure above its own minimum. Its phonon energy is from the cell's curvature along Q about that minimum, and its Huang–Rhys factor counts the phonons in its relaxation. A barrier on the curves is the least classical energy at which the two states meet, with the carrier at its band's edge. Tunnelling or a crossing off the line can make a real activation energy far lower, and a repulsive centre's field adds to it. Marcus's is (released − λ)²/4λ, for the mean relaxation energy λ, where the two are within twofold. A capture is inverted if it releases more than the final charge's relaxation energy. Light's energies are vertical ones, between the level and that band's edge. They're given where they lie in the gap and both charges keep the carrier on the defect, and don't show that it glows. A width is at half height, for a Gaussian. It takes one vibration along the line for all those in the cell, and so is narrower than they would give wherever soft and stiff ones both take part. A cross-section is for direct capture by many phonons alone, into one final structure, and is the coefficient over √(3kT/m), with the density-of-states mass. It leaves out capture through excited or hydrogen-like states, other vibrations, Auger capture and light, so a real one can be far larger. The carrier is taken to be in its band, though many oxides trap holes by themselves. A host's atom between the sites, with an empty site beside it, has sometimes just swung aside by about 1 Å, with its bonds whole. A small v is a vacancy.", "notes_with_values_in_HSE06_unless_they_name_another_method": ["Some of these results are doubtful; see the notes after them."], "band_gap_eV": {"HSE06": 8.11, "DD-r²SCAN": 10.15, "HISS": 9.45, "r²SCAN": 7.15}, "level_above_valence_band_eV": {"HSE06": 1.78, "DD-r²SCAN": 2.73, "HISS": 2.19, "r²SCAN": 1.16}, "distance_between_the_minima_u½Å": {"HSE06": 1.64, "DD-r²SCAN": 1.67, "HISS": 1.69, "r²SCAN": 1.42}, "longest_move_of_an_atom_Å": {"HSE06": 0.16, "DD-r²SCAN": 0.16, "HISS": 0.16, "r²SCAN": 0.14}, "part_of_each_relaxation_energy_from_ions_beyond_the_cell_eV": 0.39, "states": [{"charge": -1, "net_spin_μB": 1, "structure_in_HSE06": "One Ca lies 0.32 Å from a 6-fold site of Al, with 6 O at 2.08 to 2.33 Å. One Mg lies on a 6-fold site of Al, with 6 O at 1.90 to 2.22 Å. Those two atoms are 3.36 Å apart.", "relaxation_is_a_rough_one_from_an_extended_curve_in": "r²SCAN", "relaxation_energy_eV": {"HSE06": 1.2, "DD-r²SCAN": 1.44, "HISS": 1.44, "r²SCAN": 0.82}, "phonon_energy_meV": {"HSE06": 54, "DD-r²SCAN": 58, "HISS": 57, "r²SCAN": 48}, "Huang_Rhys_factor": {"HSE06": 19.0, "DD-r²SCAN": 22.0, "HISS": 22.0, "r²SCAN": 13.0}}, {"charge": -2, "net_spin_μB": 0, "structure_in_HSE06": "One Ca lies on a 6-fold site of Al, with 6 O at 2.05 to 2.30 Å. One Mg lies on a 6-fold site of Al, with 6 O at 1.94 to 2.14 Å. Those two atoms are 3.38 Å apart.", "relaxation_energy_eV": {"HSE06": 1.63, "DD-r²SCAN": 1.78, "HISS": 1.81, "r²SCAN": 1.31}, "phonon_energy_meV": {"HSE06": 63, "DD-r²SCAN": 65, "HISS": 65, "r²SCAN": 62}, "Huang_Rhys_factor": {"HSE06": 23.0, "DD-r²SCAN": 25.0, "HISS": 25.0, "r²SCAN": 18.0}}], "electron_capture": {"reaction": "Ca_Al–Mg_Al(-1) + e⁻ → Ca_Al–Mg_Al(-2)", "centre": "repulsive", "energy_released_eV": {"HSE06": 6.34, "DD-r²SCAN": 7.42, "HISS": 7.26, "r²SCAN": 5.99}, "barrier_on_the_curves_eV": {"DD-r²SCAN": "over 2.5", "HISS": "over 2.5", "r²SCAN": "over 2.5"}, "Marcus's_barrier_eV": {"HSE06": "over 2.5", "DD-r²SCAN": "over 2.5", "HISS": "over 2.5", "r²SCAN": "over 2.5"}, "emitted_light_eV": {"HSE06": 4.7, "DD-r²SCAN": 5.64, "HISS": 5.45, "r²SCAN": 4.68}, "its_width_at_0_K_eV": {"HSE06": 0.85, "DD-r²SCAN": 0.89, "HISS": 0.9, "r²SCAN": 0.79}, "absorbed_light_that_frees_the_carrier_eV": {"HSE06": 7.54, "DD-r²SCAN": 8.87, "HISS": 8.7}, "doubts_on_the_cross_section": "In HSE06 the capture releases over three times its relaxation energy, where one vibration gives far too little, and other routes usually take over.", "direct_multiphonon_cross_section_at_300_K_cm²": {"HSE06": "under 1e-24", "DD-r²SCAN": "under 1e-24", "HISS": "under 1e-24", "r²SCAN": "under 1e-24"}, "in_HSE06": {"coupling_eV_per_u½Å": 0.016, "coupling_taken_at": "Ca_Al–Mg_Al(-2)", "Sommerfeld_factor_at_300_K": 0.011}}, "hole_capture": {"reaction": "Ca_Al–Mg_Al(-2) + h⁺ → Ca_Al–Mg_Al(-1)", "centre": "attractive", "energy_released_eV": {"HSE06": 1.78, "DD-r²SCAN": 2.73, "HISS": 2.19, "r²SCAN": 1.16}, "barrier_rests_on_an_extended_curve_in": "HSE06, DD-r²SCAN, HISS and r²SCAN", "barrier_on_the_curves_eV": {"r²SCAN": 0.04}, "Marcus's_barrier_eV": {"HSE06": 0.02, "DD-r²SCAN": 0.19, "HISS": 0.05, "r²SCAN": 0.0}, "emitted_light_eV": {"HSE06": 0.58, "DD-r²SCAN": 1.28, "HISS": 0.75}, "its_width_at_0_K_eV": {"DD-r²SCAN": 0.7}, "absorbed_light_that_frees_the_carrier_eV": {"HSE06": 3.41, "DD-r²SCAN": 4.51, "HISS": 3.99, "r²SCAN": 2.47}, "doubts_on_the_cross_section": "With the coupling at Ca_Al–Mg_Al(-2) instead, HSE06 gives 9.1e-15 cm². A value over 2.0e-14 cm² passes what s-wave scattering allows at 300 K, so it only shows that the capture is very fast.", "direct_multiphonon_cross_section_at_300_K_cm²": {"HSE06": 1.3e-13, "DD-r²SCAN": 1.8e-15, "HISS": 8.4e-14, "r²SCAN": 3.6e-13}, "its_range_among_the_hybrids_in_decades": 1.9, "in_HSE06": {"coupling_eV_per_u½Å": 0.063, "coupling_taken_at": "Ca_Al–Mg_Al(-1)", "Sommerfeld_factor_at_300_K": 31.0, "coefficient_at_300_K_cm³_per_s": 1.1e-06, "cross_section_cm²": {"150 K": 2.4e-13, "450 K": 1.1e-13}, "its_activation_energy_near_300_K_eV": -0.02}}, "agreement_between_methods": {"the_level_lies": {"in the gap's lower half": "HSE06, DD-r²SCAN, HISS and r²SCAN"}, "the_lower_barrier_on_the_curves_is": {"the hole's": "HSE06, DD-r²SCAN, HISS and r²SCAN"}, "the_electron's_capture_is": {"inverted": "HSE06, DD-r²SCAN, HISS and r²SCAN"}, "the_hole's_capture_is": {"inverted": "HSE06, DD-r²SCAN, HISS and r²SCAN"}, "range_of_λ_among_the_hybrids_as_percent_of_its_mean": 13}, "atoms_in_HSE06": {"orbital_that_takes_the_carrier": "By Löwdin's projections at x = 0.5 and one k-point, which can make like atoms differ, it has 45% on O4 (mostly p) and 36% on O8 (mostly p), and 2% on the half of the atoms that is furthest from the defect.", "bonds_and_near_distances_that_change_most_Å_from_-1_to_-2": ["O4–O8 2.16 → 2.42", "Al1–O8 1.939 → 1.790", "Al3–O4 1.846 → 1.756", "Al4–O13 1.914 → 1.993", "O8–Mg1 2.216 → 2.140", "O4–Ca1 2.123 → 2.049", "Al3–O12 1.891 → 1.962"], "columns": "atom | place at x = 0, in Å from the defect's middle | move to x = 1, in Å | moments at x = 0 and 1, in μB | Bader charges likewise", "nearest_atoms": ["Ca1 | -0.03 -1.34 -1.01 | 0.03 -0.07 -0.03 | 0.03 0.00 | 1.54 1.53", "Mg1 | 0.03 1.34 1.01 | -0.06 0.02 -0.11 | 0.01 0.00 | 1.74 1.74", "O1 | 0.78 2.94 1.73 | 0.00 -0.01 -0.01 | 0.00 0.00 | -1.72 -1.72", "O2 | 1.00 -0.18 1.68 | 0.00 0.03 0.01 | 0.00 0.00 | -1.72 -1.72", "O3 | -1.79 1.21 1.77 | 0.00 0.00 0.00 | 0.00 0.00 | -1.72 -1.72", "O4 | -0.96 0.49 -0.49 | 0.02 -0.16 -0.02 | 0.46 0.00 | -1.28 -1.66", "O5 | 1.95 -1.57 -0.43 | 0.03 0.00 0.00 | 0.00 0.00 | -1.68 -1.68", "O6 | -1.08 -3.04 -0.44 | -0.02 -0.02 0.01 | 0.00 0.00 | -1.68 -1.68", "O7 | 1.49 1.29 -0.55 | 0.02 0.00 0.01 | 0.00 0.00 | -1.72 -1.72", "O8 | -0.77 2.64 -0.59 | 0.04 0.10 0.02 | 0.40 0.00 | -1.36 -1.72", "O9 | 0.73 -0.06 -2.75 | 0.00 0.00 0.00 | 0.00 0.00 | -1.69 -1.69", "O10 | -1.54 -1.45 -2.73 | -0.01 -0.03 -0.02 | 0.00 0.00 | -1.69 -1.69", "O11 | 0.79 -2.72 -2.71 | 0.02 -0.02 -0.03 | 0.01 0.00 | -1.69 -1.69", "Al1 | 0.03 4.09 0.42 | -0.02 -0.01 -0.05 | 0.01 0.00 | 2.59 2.59", "Al2 | 0.03 1.38 -1.88 | -0.05 -0.02 0.10 | 0.01 0.00 | 2.59 2.59", "Al3 | -2.49 0.02 0.43 | 0.07 -0.01 -0.05 | 0.01 0.00 | 2.59 2.59", "Al4 | -2.44 2.69 -1.37 | 0.07 0.01 0.05 | 0.01 0.00 | 2.59 2.59", "O12 | -3.90 -0.06 1.69 | 0.01 -0.01 -0.01 | 0.00 0.00 | -1.73 -1.73", "O13 | -3.87 2.70 -2.65 | 0.01 0.01 0.01 | 0.00 0.00 | -1.73 -1.73"]}, "curves_in_HSE06": {"columns": "x | Q in u½Å | the cell's energy in eV above its own minimum, of Ca_Al–Mg_Al(-1) | of Ca_Al–Mg_Al(-2). Brackets mark a point that the curve leaves out, as one charge's electrons are changing their state there or before it, and a dash one that wasn't obtained.", "points": ["-1.57 | -2.58 | 2.618 | 8.346", "-1.17 | -1.93 | 1.413 | 5.907", "-0.78 | -1.29 | 0.610 | 3.945", "-0.39 | -0.64 | 0.149 | 2.396", "0.00 | 0.00 | 0.000 | 1.238", "0.25 | 0.41 | 0.058 | 0.698", "0.50 | 0.82 | 0.225 | 0.311", "0.75 | 1.23 | 0.486 | 0.078", "1.00 | 1.64 | 0.805 | 0.000", "1.34 | 2.19 | (1.176) | 0.143", "1.68 | 2.76 | – | 0.606", "2.03 | 3.34 | – | 1.408", "2.39 | 3.93 | – | 2.612"]}, "host_crystal": {"primitive_cell_Å": ["-4.7596 0.0000 0.0000", "2.3798 -4.1219 0.0000", "-2.3798 1.3740 4.3321"], "supercell_matrix": [[-2, -3, -1], [0, 2, -1], [3, 0, -1]], "nearest_image_Å": 12.7, "means_over_directions_in_r²SCAN": {"optical_permittivity": 3.1, "static_permittivity": 10.1, "mean_longitudinal_optical_phonon_meV": 108}, "masses_of_one_band_and_valley_in_HSE06": {"electron": {"density_of_states": 0.38, "harmonic_mean": 0.38}, "hole": {"density_of_states": 2.1, "harmonic_mean": 0.9}}}, "notes_on_the_results": {"notes_with_values_in_HSE06_unless_they_name_another_method": ["In the search for starts this pair at -2 lay above its separated parts at every Fermi level, so there it isn't bound, and would last only while they can't move."]}, "run_times": ["HSE06 relaxation and search for lower electronic states in our DFT code, 3 runs (190 atoms): 18 to 30 s each on one H100.", "HSE06 in our DFT code: both charges' relaxations, the points of both curves, and the searches for lower electronic states (190 atoms): 150 s on one H100.", "HSE06 relaxation of the perfect supercell, and band edges in the primitive cell, in our DFT code (190 atoms): 22 s on one H200.", "HSE06 electron–phonon couplings with the band edges in our DFT code (190 atoms): 109 s on one H100.", "DD-r²SCAN in our DFT code: both charges' relaxations, the points of both curves, and the searches for lower electronic states (190 atoms): 193 s on one H100.", "DD-r²SCAN relaxation of the perfect supercell, and band edges in the primitive cell, in our DFT code (190 atoms): 14 s on one H200.", "HISS in our DFT code: both charges' relaxations, the points of both curves, and the searches for lower electronic states (190 atoms): 221 s on one H100.", "HISS relaxation of the perfect supercell, and band edges in the primitive cell, in our DFT code (190 atoms): 28 s on one H200.", "r²SCAN in our DFT code: both charges' relaxations, the points of both curves, and the searches for lower electronic states (190 atoms): 519 s on 32 vCPUs (Intel Xeon 6975P-C).", "r²SCAN relaxation of the perfect supercell, and band edges in the primitive cell, in our DFT code (190 atoms): 12 s on 32 vCPUs (AMD EPYC)."]}